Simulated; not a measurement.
{"formula": "Ba2TeSe", "space_group": "R-3m", "property": "effective masses", "method": {"name": "r²SCAN+rVV10 without spin–orbit coupling or phonons, as the bare bands' conductivity masses, averaged over each edge's carriers at 300 K", "program": "The DFT code and BoltzTraP2 26.3.1", "known_error": "In our tests against HSE06 with spin–orbit coupling, r²SCAN's mean masses were 8% off for the electrons of 12 semiconductors and 13% off for the holes of nine, which were mostly too light."}, "notes": ["A carrier's mass is the harmonic mean over directions.", "The distance to the next band is the least at one k-point, among the states within 0.1 eV of the edge.", "Spin–orbit coupling on its heavy atoms can change the masses markedly.", "Spin–orbit coupling splits a degenerate valence top, and can make the holes' density-of-states mass lighter.", "Coordinates of k are in the reciprocal axes of the conventional cell.", "The remaining notes are on the crystal's structure and ground state.", "The gap in r²SCAN+rVV10 is typically 20 to 30% too narrow, by our tests.", "With spin–orbit coupling a gap in r²SCAN+rVV10 is usually too narrow, so it needn't be nearer the real one than the gap without."], "structure": {"cell": {"a": 4.81, "c": 23.646}, "sites": [["Ba", "6c", 0, 0, 0.2451], ["Te", "3a", 0, 0, 0], ["Se", "3b", 0, 0, 0.5]], "relaxed_in": "r²SCAN+rVV10", "starting_structure": "a calculated one from the Alexandria database"}, "values": {"electron_mass_mₑ": 0.4, "electron_masses_by_direction_mₑ": {"in the ab plane": 0.4, "along c": 0.41}, "electron_density_of_states_mass_mₑ": 1.0, "effective_density_of_conduction_states_at_300_K_per_cm3": 2.5e+19, "conduction_bottom_at": "zone-boundary point k = (0, 0.5, 1)", "distance_to_the_next_conduction_band_eV": 2.46, "hole_mass_mₑ": 0.78, "hole_masses_by_direction_mₑ": {"in the ab plane": 0.71, "along c": 0.99}, "hole_density_of_states_mass_mₑ": 1.3, "effective_density_of_valence_states_at_300_K_per_cm3": 3.8e+19, "valence_top_at": "Γ", "distance_to_the_next_valence_band_eV": 0.0}, "ground_state": {"method": "r²SCAN+rVV10", "program": "dft", "energy_above_hull_meV_per_atom": 12, "magnetic_order": "none"}, "notes_on_the_results": {"notes": ["Two bands meet at the valence top."]}, "run_times": {"this_property": ["r²SCAN+rVV10 single point with band energies, 3 runs (4 atoms, 64 k-points): from 8 s (bands at 48 k-points) to 22 s (bands at 251 k-points) on 4 vCPUs (AMD EPYC), summing to 48 s.", "r²SCAN+rVV10 single point with band energies, 3 runs (4 atoms, 64 k-points): from 10 s (bands at 253 k-points) to 12 s (bands at 320 k-points) on 16 vCPUs (AMD EPYC), summing to 33 s.", "BoltzTraP2, band interpolation and Boltzmann transport (4 atoms, 4 bands, 724 irreducible k-points): 26 s on 4 vCPUs (Intel Xeon).", "Together these used 14 vCPU-minutes."]}}